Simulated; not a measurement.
{"formula": "CuFe2(AsO4)2(OH)2", "space_group": "P-1", "property": "phonon spectrum", "method": {"name": "harmonic phonons by finite displacements in r²SCAN+U", "program": "The DFT code for the forces and phonopy 4.13 for the interpolation, with our own scripts for the force constants and sums", "known_error": "In our tests of r²SCAN on magnetic insulators, mostly with a U, the highest optical frequency at Γ, without any longitudinal shift, was typically 1% from the measured one and at worst 35% (17 crystals), and the entropy, which lacks the spins' part, up to 22% too low (4)."}, "notes": ["The force constants are from frozen waves at 8 distinct wavevectors, on a superlattice that is at least 10 Å across.", "The LO–TO splitting is from Born charges and ε∞ found by perturbation theory with PBEsol+U, on the crystal as relaxed in PBEsol+U, with a U of 7 eV on Cu and 3.5 eV on Fe, so the longitudinal modes and the highest frequency are less sure than the rest.", "The optical frequencies at Γ are without the shift of the longitudinal modes.", "The sums over the modes are given whether or not the crystal survives to each temperature, and leave out anharmonicity, thermal expansion and the spins' part.", "An instability between the calculated wavevectors could be missed, as could a weak one to a uniform strain.", "The Debye temperature is that of a Debye spectrum with the same mean frequency, and can lie far from the usual one, which rests on the sound waves.", "The dispersion's lines are in the reciprocal axes of the conventional cell, and run from Γ up to the wave that doubles the primitive cell. A point with * is interpolated, which is least sure for the lowest branches, and can make a real mode imaginary. At ζ = 0 the longitudinal modes have their shift for that direction.", "Wavevectors q are in the reciprocal axes of the conventional cell.", "The remaining notes are on the crystal's structure and ground state.", "r²SCAN+U can choose the wrong magnetic order, or give one to a crystal that really has none."], "caution": "The crystal's structure or ground state is in some doubt; see the notes after the results.", "structure": {"cell": {"a": 5.143, "b": 5.293, "c": 7.552, "alpha": 102.77, "beta": 104.02, "gamma": 102.44}, "sites": [["Cu", "1a", 0, 0, 0], ["Fe", "2i", 0.2267, 0.5915, 0.2237], ["H", "2i", 0.2648, 0.3369, 0.8738], ["As", "2i", 0.3182, 0.794, 0.6913], ["O", "2i", 0.0314, 0.7616, 0.772], ["O", "2i", 0.1206, 0.3327, 0.9372], ["O", "2i", 0.2085, 0.7889, 0.4629], ["O", "2i", 0.4411, 0.5295, 0.715], ["O", "2i", 0.4464, 0.911, 0.1709]], "relaxed_in": "r²SCAN+U (U = 2.5 eV on Fe)", "starting_structure": "a measured one from the Crystallography Open Database"}, "values": {"has_imaginary_modes": false, "highest_frequency_cm-1": 3612, "optical_frequencies_at_gamma_cm-1": [86, 106, 118, 130, 139, 170, 177, 177, 196, 204, 217, 242, 247, 256, 270, 272, 300, 308, 336, 342, 342, 348, 365, 378, 384, 387, 421, 437, 443, 468, 473, 491, 514, 519, 758, 760, 771, 775, 811, 825, 828, 845, 871, 888, 903, 927, 3580, 3582], "highest_longitudinal_frequency_at_gamma_cm-1": 3612, "frequencies_at_zone_boundary_cm-1": {"q = (1/2, 0, 1/2)": [48, 75, 82, 111, 117, 121, 144, 152, 163, 190, 198, 206, 207, 220, 236, 249, 254, 259, 280, 302, 303, 321, 322, 336, 349, 382, 388, 395, 412, 436, 440, 453, 457, 477, 511, 514, 523, 768, 771, 773, 812, 815, 821, 833, 856, 878, 892, 915, 924, 3580, 3599], "q = (0, 0, 1/2)": [51, 64, 75, 86, 109, 117, 122, 130, 152, 170, 173, 190, 208, 209, 243, 264, 266, 274, 289, 291, 328, 335, 339, 342, 356, 371, 373, 392, 392, 436, 439, 444, 469, 470, 514, 517, 520, 760, 762, 773, 775, 810, 821, 835, 865, 870, 889, 921, 971, 3580, 3586], "q = (1/2, 0, 0)": [67, 74, 92, 104, 127, 133, 140, 154, 172, 180, 183, 200, 208, 212, 237, 250, 256, 261, 293, 297, 315, 316, 329, 334, 347, 370, 379, 401, 414, 431, 434, 460, 466, 484, 503, 510, 526, 770, 772, 779, 802, 812, 832, 834, 851, 883, 893, 917, 922, 3581, 3593], "q = (1/2, 1/2, 1/2)": [78, 97, 100, 116, 128, 144, 146, 162, 168, 169, 176, 196, 199, 199, 234, 237, 254, 275, 280, 287, 306, 309, 341, 352, 371, 374, 389, 396, 405, 412, 448, 455, 476, 482, 496, 515, 526, 758, 769, 783, 806, 817, 826, 848, 865, 877, 884, 917, 919, 3580, 3585], "q = (0, 1/2, 1/2)": [80, 100, 112, 119, 121, 126, 143, 154, 164, 176, 179, 183, 203, 208, 237, 237, 266, 268, 291, 311, 317, 318, 341, 348, 350, 366, 366, 391, 405, 413, 454, 469, 472, 479, 493, 520, 526, 759, 762, 788, 805, 807, 829, 844, 862, 884, 910, 916, 928, 3576, 3584], "q = (0, 1/2, 0)": [86, 89, 103, 108, 117, 138, 143, 147, 166, 190, 190, 192, 203, 205, 218, 251, 258, 266, 274, 282, 323, 334, 339, 344, 349, 363, 369, 398, 405, 420, 453, 454, 476, 487, 495, 514, 535, 757, 764, 788, 798, 812, 828, 845, 863, 893, 904, 911, 927, 3576, 3582], "q = (1/2, 1/2, 0)": [92, 95, 106, 110, 121, 133, 141, 154, 157, 174, 189, 192, 208, 216, 227, 240, 252, 276, 278, 290, 302, 325, 341, 341, 361, 369, 389, 396, 398, 401, 449, 456, 476, 492, 494, 517, 531, 758, 768, 782, 805, 823, 828, 848, 853, 892, 895, 902, 917, 3580, 3585]}, "dispersion_cm-1": {"(ζ, 0, 0)": {"ζ = 0": [0, 0, 0, 86, 106, 120, 130, 139, 170, 177, 177, 198, 212, 217, 242, 247, 256, 270, 300, 302, 308, 336, 342, 342, 361, 377, 378, 384, 408, 432, 437, 443, 468, 473, 502, 519, 520, 760, 771, 775, 798, 811, 825, 828, 849, 888, 890, 923, 927, 3580, 3597], "ζ = 1/4*": [43, 58, 81, 91, 111, 129, 140, 147, 166, 169, 180, 200, 204, 218, 238, 242, 265, 273, 293, 301, 310, 326, 332, 346, 348, 368, 380, 396, 415, 426, 434, 454, 471, 477, 503, 511, 525, 769, 770, 774, 800, 810, 825, 832, 854, 885, 893, 918, 925, 3581, 3595], "ζ = 1/2": [67, 74, 92, 104, 127, 133, 140, 154, 172, 180, 183, 200, 208, 212, 237, 250, 256, 261, 293, 297, 315, 316, 329, 334, 347, 370, 379, 401, 414, 431, 434, 460, 466, 484, 503, 510, 526, 770, 772, 779, 802, 812, 832, 834, 851, 883, 893, 917, 922, 3581, 3593]}, "(0, ζ, 0)": {"ζ = 0": [0, 0, 0, 86, 106, 119, 130, 141, 170, 177, 178, 202, 205, 217, 247, 248, 256, 270, 289, 302, 308, 336, 342, 345, 348, 366, 378, 384, 388, 425, 437, 465, 468, 473, 510, 519, 531, 758, 760, 771, 811, 820, 828, 828, 870, 884, 888, 915, 927, 3580, 3584], "ζ = 1/4*": [50, 52, 97, 113, 116, 121, 132, 143, 156, 172, 185, 195, 209, 214, 241, 249, 257, 268, 279, 289, 323, 331, 333, 347, 353, 361, 373, 392, 402, 418, 446, 461, 472, 479, 502, 518, 533, 757, 762, 780, 805, 815, 827, 834, 872, 887, 897, 913, 927, 3578, 3583], "ζ = 1/2": [86, 89, 103, 108, 117, 138, 143, 147, 166, 190, 190, 192, 203, 205, 218, 251, 258, 266, 274, 282, 323, 334, 339, 344, 349, 363, 369, 398, 405, 420, 453, 454, 476, 487, 495, 514, 535, 757, 764, 788, 798, 812, 828, 845, 863, 893, 904, 911, 927, 3576, 3582]}, "(0, 0, ζ)": {"ζ = 0": [0, 0, 0, 86, 106, 121, 130, 139, 170, 177, 178, 196, 209, 217, 245, 247, 256, 270, 287, 302, 308, 336, 342, 343, 359, 378, 383, 384, 399, 432, 437, 444, 468, 473, 510, 514, 519, 760, 763, 771, 777, 811, 825, 828, 857, 874, 888, 927, 966, 3580, 3589], "ζ = 1/4*": [31, 38, 62, 84, 102, 120, 129, 136, 156, 168, 188, 190, 205, 215, 246, 254, 264, 272, 288, 295, 317, 331, 340, 349, 362, 367, 380, 387, 398, 433, 440, 442, 469, 471, 513, 514, 520, 760, 762, 772, 776, 811, 822, 833, 860, 873, 888, 924, 968, 3580, 3588], "ζ = 1/2": [51, 64, 75, 86, 109, 117, 122, 130, 152, 170, 173, 190, 208, 209, 243, 264, 266, 274, 289, 291, 328, 335, 339, 342, 356, 371, 373, 392, 392, 436, 439, 444, 469, 470, 514, 517, 520, 760, 762, 773, 775, 810, 821, 835, 865, 870, 889, 921, 971, 3580, 3586]}}, "density_of_states": {"bin_width_cm-1": 200, "percent_of_modes": [24, 31, 18, 7, 17, 0, 0, 0, 0, 0, 0, 0, 0, 0, 0, 0, 0, 4, 0]}, "mean_frequency_cm-1": 547, "mean_frequency_by_element_cm-1": {"Cu": 207, "Fe": 251, "H": 1657, "As": 328, "O": 461}, "debye_temperature_of_the_mean_frequency_K": 1049, "widest_gap_cm-1": 2605, "branch_groups": [{"branches": 37, "range_cm-1": [0, 538], "kinetic_energy_percent": {"O": 61, "Fe": 16, "As": 14}}, {"branches": 12, "range_cm-1": [753, 971], "kinetic_energy_percent": {"O": 62, "H": 29}}, {"branches": 2, "range_cm-1": [3576, 3612], "kinetic_energy_percent": {"H": 94}}], "zero_point_energy_meV_per_atom": 101.6, "vibrational_free_energy_meV_per_atom": {"50 K": 102, "100 K": 100, "200 K": 93, "298 K": 78, "600 K": 3, "1000 K": -149}, "vibrational_entropy_J_per_K_mol_atoms": {"50 K": 1.0, "100 K": 4.0, "200 K": 10.8, "298 K": 16.8, "600 K": 30.4, "1000 K": 41.9}, "isochoric_heat_capacity_J_per_K_mol_atoms": {"50 K": 2.4, "100 K": 6.7, "200 K": 13.1, "298 K": 16.9, "600 K": 21.5, "1000 K": 23.1}, "isochoric_specific_heat_at_298_K_J_per_g_K": 0.589, "mean_on_site_force_constant_N_per_m": {"Cu": 230, "Fe": 261, "H": 265, "As": 753, "O": 296}, "rms_displacement_along_one_axis_at_298_K_Å": {"Cu": 0.087, "Fe": 0.076, "H": 0.163, "As": 0.072, "O": 0.097}, "rms_displacement_along_one_axis_at_0_K_Å": {"Cu": 0.043, "Fe": 0.04, "H": 0.136, "As": 0.035, "O": 0.059}, "rms_displacement_by_axis_at_298_K_Å": {"Cu": {"a": 0.102, "b": 0.071, "c": 0.084}, "Fe": {"a": 0.078, "b": 0.074, "c": 0.077}, "H": {"a": 0.124, "b": 0.2, "c": 0.154}, "As": {"a": 0.072, "b": 0.073, "c": 0.074}, "O": {"a": 0.099, "b": 0.095, "c": 0.097}}}, "ground_state": {"method": "r²SCAN+U", "program": "dft", "energy_above_hull_meV_per_atom": 0, "magnetic_order": "antiferromagnetic"}, "notes_on_the_results": {"notes": ["The zone's boundary is listed only where a wave doubles the cell. The softest mode there has 44% of its kinetic energy on O, 29% on As and 17% on Fe. H moves furthest.", "The forces are those of its calculated antiferromagnetic order at 0 K.", "The remaining notes are on the crystal's structure and ground state.", "The crystal has moments on Cu, which has no U, and in our tests on such compounds the gap in r²SCAN+U was typically a third of HSE06's."]}, "run_times": {"this_property": ["r²SCAN+U single point, 244 runs (spin-polarised): from 23 s (34 atoms, 72 k-points) to 77 s (68 atoms, 36 k-points) on 16 vCPUs, summing to 3.4 h.", "PBEsol+U single point, 3 runs (34 atoms, spin-polarised): from 10 s (30 k-points) to 20 s (112 k-points) on 16 vCPUs (AMD EPYC), summing to 43 s.", "PBEsol+U search for the lowest filling of the orbitals (34 atoms, 8 k-points, spin-polarised, light settings): 22 s on 4 vCPUs (AMD EPYC).", "PBEsol+U relaxation (34 atoms, 30 k-points, spin-polarised, 8 steps): 30 s on 16 vCPUs (AMD EPYC).", "PBEsol+U single point with band energies, 2 runs (34 atoms, 112 k-points, spin-polarised): 27 s (bands at 29 k-points) and 62 s (bands at 113 k-points) on 16 vCPUs (AMD EPYC).", "PBEsol+U DFPT permittivity and Born charges with their ground state (34 atoms, 48 k-points, further k-points of its own for the field's response, spin-polarised): 98 s on 16 vCPUs (AMD EPYC).", "phonopy, phonon spectrum and thermal properties from given force constants (17 atoms): 10 s on 4 vCPUs (AMD EPYC).", "phonopy, phonon density of states from given force constants (17 atoms): 5 s on 4 vCPUs (AMD EPYC).", "phonopy, phonon dispersion from given force constants (17 atoms): 2 s on 4 vCPUs (AMD EPYC).", "Together these used 56 vCPU-hours."]}}